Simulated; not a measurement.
{"formula": "Ti4CSb", "space_group": "C2/c", "property": "Bader charges", "method": {"name": "r²SCAN, with Bader's analysis of the density", "program": "our DFT code", "known_error": "In our tests on over 100 crystals, our DFT code's and VASP's mean charges of an element differed by 0.01 e in the median, and by about 0.3 e at most, in perchlorates, where our DFT code's match a calculation with all the electrons."}, "notes": ["Sites are numbered by element in the order of the structure's list, and are given only where an element's atoms differ by 0.05 e or more.", "A Bader charge is not an oxidation state: in a salt it's usually smaller, and in an alloy it also counts how the atoms share the space.", "Our own script averages the atoms' charges, and gives any maximum of the density on a bond between two like atoms of a non-metal or metalloid to those atoms.", "Electrons between the atoms, as in an electride, count as an atom's unless the density has a maximum there.", "The values leave out spin–orbit coupling."], "values": {"mean_charges_e": {"Ti": 0.98, "C": -2.37, "Sb": -1.55}, "charges_of_unlike_sites_e": {"Ti1": 0.87, "Ti2": 1.09}, "mean_basin_volumes_Å3": {"Ti": 13.0, "C": 14.6, "Sb": 28.4}}, "structure": {"cell": {"a": 12.795, "b": 5.082, "c": 6.061, "beta": 105.36}, "sites": [["Ti", "8f", 0.0991, 0.0867, 0.9487], ["Ti", "8f", 0.1957, 0.429, 0.6684], ["C", "4c", 0.25, 0.25, 0], ["Sb", "4e", 0, 0.385, 0.25]], "relaxed_in": "r²SCAN", "starting_structure": "a calculated one from the Alexandria database"}, "ground_state": {"method": "r²SCAN", "program": "our DFT code", "energy_above_hull_meV_per_atom": 106, "magnetic_order": "none"}, "run_times": {"this_property": ["Our DFT code, r²SCAN single point with Bader charges (12 atoms, 480 k-points): 17 s on 16 vCPUs (AMD EPYC)."]}}